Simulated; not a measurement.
{"formula": "BaY2Si2O7F2", "space_group": "P-1", "property": "point defect", "of": {"defect": "V on Y's site", "site_is_one_of": [["Y", "2i", 0.1729, 0.2017, 0.624], ["Y", "2i", 0.3166, 0.1948, 0.9559]]}, "method": {"name": "DD-RSH-CAM supercell at one k-point, with the atoms held where r²SCAN left them after a search in PBEsol, and corrected for its size", "program": "Our DFT code for the hybrid's energies, with VASP 6.6.1 for the search and the defect's orbitals, our DFT code for the band gap and the permittivities, and pydefect 0.10.1 for the correction", "known_error": "Only four levels of V to Ni in semiconductors were checked, which were 0.5 eV from measured ones on average and up to 1.2. Those checks against measurement, and any on this hybrid's levels in the notes, took its energies from VASP, and weren't repeated with our DFT code's, which are used here."}, "notes": ["Charges from +2 to −2 were calculated, in a supercell of 84 atoms whose images lie 10.0 Å apart. There, at one mean-value k-point, away from Γ, VASP relaxed 28 defect structures with PBEsol, and then, with r²SCAN, the best at each charge that the defect held. A relaxation stops, often at its first step in the second functional, once it is predicted to gain under 4 meV more in the first or 8 meV in the second, and that gain is counted. One that runs out of steps may have up to 50 meV left. The size correction (after Kumagai and Oba) uses a static permittivity of 9.1 to 10.8 by axis.", "Only the nearest neighbours are listed, so longer bonds may be left out.", "In our tests on nine oxides of Zn, Cd or main-group metals, DD-RSH-CAM's gap was always wider than the measured one, by 0.7 eV on average. So this gap may be too wide, and levels may lie nearer one edge or both than is given.", "The remaining notes are on the crystal's structure and ground state.", "The gap in r²SCAN is typically 20 to 30% too narrow, by our tests."], "caution": "Some of these results are doubtful; see the notes after them.", "structure": {"cell": {"a": 5.168, "b": 6.842, "c": 11.744, "alpha": 92.96, "beta": 102.14, "gamma": 111.48}, "sites": [["Ba", "2i", 0.094, 0.3803, 0.2497], ["Y", "2i", 0.1729, 0.2017, 0.624], ["Y", "2i", 0.3166, 0.1948, 0.9559], ["Si", "2i", 0.2722, 0.9321, 0.218], ["Si", "2i", 0.372, 0.7516, 0.5656], ["O", "2i", 0.0215, 0.2737, 0.7909], ["O", "2i", 0.1272, 0.8534, 0.5558], ["O", "2i", 0.1722, 0.0587, 0.1168], ["O", "2i", 0.2942, 0.554, 0.6399], ["O", "2i", 0.3171, 0.0689, 0.3476], ["O", "2i", 0.4253, 0.7027, 0.4395], ["O", "2i", 0.448, 0.1183, 0.7846], ["F", "2i", 0.2862, 0.8261, 0.9457], ["F", "2i", 0.346, 0.4817, 0.0705]], "relaxed_in": "r²SCAN", "starting_structure": "a measured one from the Crystallography Open Database"}, "values": {"host_band_gap_eV": 9.04, "stable_charges": [2, 1, 0, -1], "transition_levels": [{"charges": "+2/+1", "above_valence_band_eV": 0.74, "below_conduction_band_eV": 8.3}, {"charges": "+1/0", "above_valence_band_eV": 2.53, "below_conduction_band_eV": 6.51}, {"charges": "0/-1", "above_valence_band_eV": 5.29, "below_conduction_band_eV": 3.75}]}, "ground_state": {"method": "r²SCAN", "program": "our DFT code", "energy_above_hull_meV_per_atom": 0, "magnetic_order": "none"}, "notes_on_the_results": {"notes": ["VASP then ran DD-RSH-CAM on five of the defect's structures and on the perfect cell, with the atoms held. Those are the states that were stable in r²SCAN or might become so, with any other spin that lay lowest in PBEsol but that neither of the two could hold, and the hybrid hasn't tested any other charge. The valence-band top is the perfect cell's highest level, moved by r²SCAN's step from its k-point to the true top, and the gap of 9.0 eV is DD-RSH-CAM's by our DFT code. DD-RSH-CAM's share of exact exchange falls from 100% at short range to 33% at long range, which is the inverse of the crystal's electronic permittivity, and is half way between at 0.3 Å. Our DFT code then ran each of VASP's DD-RSH-CAM supercells again, with its own PAW files, starting from VASP's spins, and sought no other spin. The hybrid's energies and forces, the potentials for its size corrections and the perfect cell's levels are all our DFT code's. VASP's runs give only the shapes and heights of the defect's orbitals, which decide whether a state counts, and the atoms' shares of the spin.", "As the Fermi level rises through the gap, the defect's charge goes from +2 to +1, then 0, then −1. (+2/+1) lies 0.74 eV above the valence-band top and 8.30 eV below the conduction-band bottom. (+1/0) lies 2.53 eV above the valence-band top and 6.51 eV below the conduction-band bottom. (0/−1) lies 5.29 eV above the valence-band top and 3.75 eV below the conduction-band bottom.", "At a charge of +2, it has 6 O at 1.82 to 2.19 Å, where Y had 7 O at 2.24 to 2.63 Å (of which 1 O is now 3.32 Å away), and one O atom has moved 0.8 Å towards the defect's site. At a charge of +1, with one unpaired electron and 94% of the atoms' spin on one V, it has 6 O at 1.83 to 2.28 Å, where Y had 7 O at 2.24 to 2.63 Å (of which 1 O is now 3.27 Å away), and 2 O atoms have moved 0.6 to 0.7 Å towards the defect's site. At a charge of 0, with two unpaired electrons and 99% of the atoms' spin on one V, it has 6 O at 1.97 to 2.23 Å, where Y had 7 O at 2.24 to 2.63 Å (of which 1 O is now 2.96 Å away). At a charge of −1, with three unpaired electrons and 99% of the atoms' spin on one V, it has 6 O at 2.09 to 2.34 Å, where Y had 7 O at 2.24 to 2.63 Å (of which 1 O is now 3.00 Å away).", "At a charge of +2, DD-RSH-CAM leaves a force of 1.6 eV/Å, net of any in the perfect cell, on an atom, so that state might gain up to some tenths of an eV by relaxing.", "It didn't settle on every site, so a lower one may have been missed. Where V has a partly filled d or f shell, its levels are less sure, since its structures and spins come from semilocal functionals, and a hybrid too can misplace such a shell."]}, "run_times": {"this_property": ["Our DFT code, r²SCAN DFPT permittivity and Born charges with their ground state (28 atoms, 30 k-points, further k-points of its own for the field's response): 30 s on 16 vCPUs (AMD EPYC).", "Our DFT code, RPA@r²SCAN dielectric matrix at one q-point with its ground state (28 atoms, 4 k-points, 1,560 empty bands, 150 eV screening cutoff): 82 s on 16 vCPUs (AMD EPYC).", "Our DFT code, DD-RSH-CAM single point (28 atoms, 18 k-points): 2.5 min on 16 vCPUs (AMD EPYC).", "Our DFT code, DD-RSH-CAM's screened stand-in single point with band energies (28 atoms, 18 k-points, bands at 1 k-point): 3.0 min on 16 vCPUs (AMD EPYC).", "Our DFT code, r²SCAN single point (28 atoms, 30 k-points): 21 s on 4 vCPUs (Intel Xeon Platinum 8488C).", "Our DFT code, HSE06 single point with band energies (28 atoms, 18 k-points, bands at 1 k-point): 2.9 min on 16 vCPUs (AMD EPYC).", "Our DFT code, r²SCAN single point with band energies (28 atoms, 72 k-points, bands at 4 k-points): 14 s on 16 vCPUs (AMD EPYC).", "Our DFT code, r²SCAN DFPT Γ-point phonons, permittivity and Born charges with their ground state (28 atoms, 30 k-points, further k-points of its own for the field's response): 90 s on 16 vCPUs (AMD EPYC).", "pydefect, finite-size charge corrections, 32 runs: 2 to 4 s each on 4 vCPUs, summing to 77 s.", "Our DFT code, DD-RSH-CAM single point of a supercell, 6 runs (84 atoms, 1 k-point): from 3.7 min to 47 min (spin-polarised) on 4 vCPUs (Intel Xeon), summing to 2.4 h.", "Its runs, timed or not, include those on the perfect crystal, and the semilocal search for the defect's structures."]}}